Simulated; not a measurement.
{"material": "amorphous Si₇₄Ba₁₇Al₉ oxynitride with 44% N", "family": "silicate glasses and oxynitrides", "design": {"base": "Si", "second": "Al", "second_percent": 9, "third": "Ba", "third_percent": 17, "fourth": null, "fourth_percent": 0, "nitrogen": 44}, "nominal_atomic_percent": {"Al": 3.65, "Ba": 6.9, "N": 26.14, "O": 33.26, "Si": 30.04}, "method": "One cell of this glass, which learned potentials quenched from the melt and DFT then relaxed. One cell's values scatter about the glass's. Springs kept the hot anions from pairing. So fast a quench leaves more disorder than a real glass has, and the composition may really crystallise or unmix. VASP then calculated the cells in r²SCAN+rVV10 at one k-point, without spin. A cell counts as relaxed if no force is over 0.15 eV/Å. A learned potential proposes how the ions follow a strain or a field, and directions in which it slides are pinned. That can leave one cell's modulus a fifth too high. The moduli are Voigt's averages, an upper bound. Neighbours are counted within 1.32 times the cation's usual distance to its three nearest anions, and their means are over the cations. The mean bond length averages each kind of bond's median. The formation energy is from the elements' crystals and molecules, whose runs had their own cutoff and k-meshes, with no correction. The electrons' responses are plain r²SCAN's. The spectrum is of independent electrons on a finer mesh, with the empty bands raised by HSE06's shift. Tauc's line is fitted where α is 30,000 to 200,000 per cm, and no gap is given where it ends well below the cells' lowest transitions. The index is at 633 nm, from ε∞ in a finite field, with that spectrum's dispersion.", "check_against_measurements": {"summary": "Against measurements on dense films and bulk glasses of oxides and oxynitrides, this method's mean error, and its root-mean-square error in a change, were: density 1% low and 5% (45 cases); Young's modulus 18% low and 21% (29 cases); index 1% high and 3% (34 cases); dielectric constant κ 3% low and 37% (76 cases); Tauc gap 13% low and 23% (31 cases, and 1 with no value). Over amorphous materials of all sorts, they were 1% high and 2% for 50 bond lengths, and 1% high and 13% for 53 coordination numbers. No formation energy or thermal conductivity was compared.", "properties": {"density": {"bar": "met", "least_change_taken_as_resolved": "12%"}, "Young's modulus": {"bar": "missed, with an error in a change of 21% (23% among films), against a bar of 11% and 64% for predicting no change", "least_change_taken_as_resolved": "26%"}, "refractive index": {"bar": "missed, with an error in a change of 4.1% among films, against a bar of 3.5% and 19% for predicting no change", "least_change_taken_as_resolved": "7%"}, "dielectric constant κ": {"bar": "missed, with an error in a change of 37% (45% among films), against a bar of 15% and 90% for predicting no change", "least_change_taken_as_resolved": "45%"}, "Tauc gap": {"bar": "missed, with an error in a change of 23%, against a bar of 9% and 39% for predicting no change", "least_change_taken_as_resolved": "26%"}, "mean bond length": {"bar": "missed, with an error in a change of 2.7% among films, against a bar of 2% and 22% for predicting no change", "least_change_taken_as_resolved": "4%"}, "mean coordination number": {"bar": "missed, with an error in a change of 13% (15% among films), against a bar of 10% and 69% for predicting no change", "least_change_taken_as_resolved": "17%"}}}, "atoms_in_the_cell": {"Al": 4, "Ba": 7, "N": 26, "O": 34, "Si": 30}, "density_g_per_cm3": 3.158, "youngs_modulus_gpa": 92.763, "mean_coordination": 4.61, "mean_bond_length_angstrom": 2.043, "formation_energy_ev_per_atom": -2.18, "static_dielectric_constant": 8.527, "refractive_index": 1.732, "tauc_gap_ev": 4.374, "bulk_modulus_gpa": 59.958, "shear_modulus_gpa": 37.34, "electronic_dielectric_constant": 2.928, "hse06_gap_between_levels_at_gamma_ev": 3.555, "failures": [], "structure_from_the_learned_potential": {"cubic_cell_side_angstrom": 11.398, "positions_angstrom": {"Al": [[0.017, 7.087, 10.879], [3.365, 2.386, 9.343], [10.9, 5.888, 5.169], [1.983, 5.9, 0.785]], "Ba": [[4.089, 8.532, 11.36], [3.843, 4.169, 5.958], [7.27, 6.021, 6.372], [6.424, 0.305, 9.961], [1.49, 0.882, 3.567], [9.055, 8.717, 3.366], [10.555, 0.163, 6.813]], "N": [[2.213, 1.699, 1.014], [9.109, 4.693, 8.479], [6.914, 9.59, 4.644], [11.221, 3.302, 1.763], [1.79, 6.598, 10.522], [3.235, 5.047, 8.524], [9.09, 4.944, 1.978], [7.716, 11.376, 6.935], [9.895, 6.544, 6.819], [4.419, 5.915, 3.799], [11.254, 7.775, 5.11], [4.41, 11.38, 0.771], [4.456, 2.498, 2.32], [4.992, 8.291, 3.106], [11.175, 4.366, 6.241], [4.608, 11.132, 3.599], [0.43, 4.932, 8.72], [6.473, 4.045, 0.935], [6.62, 1.228, 2.077], [7.327, 6.25, 3.659], [6.309, 2.554, 6.271], [5.848, 4.655, 8.003], [7.285, 3.298, 3.325], [10.465, 2.285, 9.034], [9.049, 2.479, 6.668], [7.75, 5.523, 10.908]], "O": [[1.631, 7.1, 7.825], [11.086, 8.923, 7.686], [1.828, 9.31, 6.378], [9.984, 6.711, 10.033], [6.704, 8.823, 7.217], [9.293, 1.441, 2.41], [1.902, 10.473, 0.143], [6.119, 9.099, 9.88], [4.868, 2.152, 8.505], [8.92, 2.966, 0.213], [0.922, 3.364, 10.639], [9.191, 4.468, 4.684], [10.942, 2.05, 4.806], [2.416, 8.039, 4.195], [8.066, 1.02, 4.607], [0.067, 11.192, 9.659], [3.977, 3.119, 10.901], [4.989, 5.822, 10.505], [3.066, 0.747, 9.934], [8.884, 0.279, 10.086], [0.592, 10.152, 4.213], [0.134, 5.968, 1.008], [1.808, 9.39, 9.146], [2.318, 4.157, 1.25], [11.373, 8.828, 11.077], [9.064, 9.133, 6.056], [5.084, 7.178, 8.359], [7.684, 7.115, 8.811], [10.851, 1.251, 0.26], [1.842, 2.536, 8.38], [2.799, 7.013, 1.834], [11.324, 5.514, 3.508], [7.476, 2.563, 8.835], [5.862, 6.632, 1.356]], "Si": [[5.462, 9.749, 3.864], [8.135, 4.786, 3.434], [1.186, 8.829, 4.893], [8.978, 2.987, 8.332], [6.097, 2.929, 2.144], [0.567, 3.251, 9.055], [6.109, 3.009, 7.881], [9.983, 2.237, 1.206], [10.56, 5.207, 7.627], [6.389, 8.136, 8.662], [10.314, 0.883, 10.108], [8.633, 6.011, 9.553], [10.139, 3.222, 5.539], [4.77, 5.597, 8.842], [10.283, 8.115, 6.499], [3.515, 7.276, 3.294], [5.799, 6.657, 3.068], [10.791, 4.966, 2.117], [8.172, 4.337, 0.641], [0.865, 9.964, 10.381], [3.501, 2.905, 1.0], [7.595, 1.485, 6.149], [4.982, 0.613, 2.22], [2.942, 0.368, 0.079], [7.856, 1.658, 3.174], [1.329, 8.666, 7.783], [1.864, 5.884, 8.963], [7.484, 9.889, 6.227], [1.12, 2.962, 0.743], [6.148, 5.547, 0.172]]}}, "structure_relaxed_by_dft": {"cubic_cell_side_angstrom": 11.403, "positions_angstrom": {"Al": [[0.024, 7.066, 10.886], [3.374, 2.297, 9.368], [10.999, 6.005, 5.192], [1.97, 5.841, 0.785]], "Ba": [[4.078, 8.504, 11.37], [3.857, 4.117, 5.992], [7.273, 5.966, 6.392], [6.474, 0.29, 10.029], [1.746, 1.029, 3.728], [8.96, 8.576, 3.339], [10.59, 0.195, 6.713]], "N": [[2.181, 1.64, 1.029], [9.107, 4.711, 8.443], [6.887, 9.595, 4.658], [11.191, 3.344, 1.774], [1.787, 6.563, 10.528], [3.23, 5.121, 8.448], [9.052, 4.954, 1.962], [7.765, 11.401, 6.938], [9.934, 6.603, 6.786], [4.394, 5.914, 3.829], [11.316, 7.887, 5.11], [4.393, 11.324, 0.767], [4.425, 2.452, 2.284], [5.005, 8.273, 3.086], [11.168, 4.427, 6.197], [4.582, 11.119, 3.599], [0.426, 4.915, 8.698], [6.445, 3.999, 0.867], [6.598, 1.176, 2.056], [7.31, 6.224, 3.684], [6.336, 2.571, 6.304], [5.856, 4.632, 8.06], [7.24, 3.281, 3.257], [10.484, 2.285, 9.035], [9.091, 2.487, 6.657], [7.722, 5.522, 10.886]], "O": [[1.524, 7.118, 7.854], [11.096, 9.013, 7.662], [1.927, 9.302, 6.42], [9.999, 6.667, 10.049], [6.745, 8.86, 7.235], [9.253, 1.422, 2.376], [1.869, 10.425, 0.178], [6.153, 9.091, 9.91], [4.898, 2.108, 8.55], [8.926, 2.989, 0.189], [0.986, 3.362, 10.621], [9.136, 4.362, 4.646], [11.003, 2.098, 4.776], [2.44, 8.108, 4.16], [8.068, 1.047, 4.605], [0.061, 11.208, 9.706], [3.929, 3.077, 10.904], [4.944, 5.836, 10.5], [3.011, 0.683, 9.957], [8.931, 0.35, 10.377], [0.745, 10.323, 4.322], [0.115, 5.981, 1.014], [1.807, 9.4, 9.17], [2.272, 4.119, 1.264], [11.342, 8.807, 11.05], [9.072, 9.169, 6.002], [5.141, 7.179, 8.34], [7.726, 7.134, 8.799], [10.984, 1.426, 0.269], [1.883, 2.537, 8.365], [2.786, 6.97, 1.83], [11.228, 5.594, 3.516], [7.516, 2.543, 8.844], [5.841, 6.568, 1.365]], "Si": [[5.445, 9.732, 3.859], [8.105, 4.753, 3.422], [1.262, 8.925, 4.916], [9.006, 2.996, 8.317], [6.063, 2.885, 2.08], [0.593, 3.249, 9.044], [6.125, 2.989, 7.924], [9.952, 2.285, 1.238], [10.567, 5.241, 7.602], [6.43, 8.152, 8.665], [10.355, 0.927, 10.142], [8.638, 6.006, 9.551], [10.155, 3.257, 5.5], [4.763, 5.615, 8.831], [10.302, 8.184, 6.477], [3.505, 7.271, 3.283], [5.779, 6.621, 3.08], [10.76, 4.995, 2.116], [8.144, 4.342, 0.618], [0.847, 9.951, 10.397], [3.416, 2.893, 1.0], [7.624, 1.505, 6.158], [4.96, 0.581, 2.204], [2.913, 0.311, 0.107], [7.818, 1.645, 3.16], [1.325, 8.697, 7.795], [1.848, 5.894, 8.953], [7.499, 9.917, 6.221], [0.983, 2.795, 0.693], [6.113, 5.517, 0.143]]}}, "run_times": ["melt and quench on the learned potential PET-MAD-S 1.6 (with VASP's single points, to correct its pressure), 6 runs (101 atoms): 4,839 to 8,866 s each on 4 vCPUs (AMD EPYC, Intel Xeon).", "r²SCAN+rVV10 relaxation in VASP, 6 runs (101 atoms): 271 to 1,087 s each on 16 vCPUs (AMD EPYC, Intel Xeon).", "r²SCAN response to a field in VASP, 4 runs (101 atoms): 815 to 1,899 s each on 16 vCPUs (AMD EPYC, Intel Xeon).", "r²SCAN+rVV10 force constants in VASP, 4 runs (101 atoms): 440 to 686 s each on 16 vCPUs (AMD EPYC, Intel Xeon).", "r²SCAN+rVV10 elastic constants in VASP, 6 runs (101 atoms): 675 to 1,471 s each on 16 vCPUs (AMD EPYC, Intel Xeon).", "HSE06 levels in VASP, 4 runs (101 atoms): 148 to 551 s each on 16 vCPUs (AMD EPYC, Intel Xeon).", "r²SCAN optical spectrum in VASP, 4 runs (101 atoms): 484 to 884 s each on 16 vCPUs (AMD EPYC, Intel Xeon)."]}